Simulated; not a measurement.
{"what": "The passage of one Ga atom through graphene with a six-atom hole (one ring) whose 6 rim atoms each carry one F.", "series": ["Metals through graphene with a six-atom hole (one ring) whose 6 rim atoms each carry one F (the metal changes)", "Ga through openings in graphene (the opening changes)"], "method": "Plane-wave PAW DFT in our DFT code, with a smooth cutoff about 570 eV, Gaussian smearing of 0.05 eV, a dipole correction and a search for lower electronic states at each minimum and top. Structures, and every value that names no other method, are from r²SCAN+rVV10 on a shifted 2×2 k-mesh, at its own lattice constant. The values of HSE06+rVV10, rev-vdW-DF2, RPBE are single points at those structures, and not their own minima or saddles. HSE06's rVV10 has our DFT code's own fitted damping. RPBE has no dispersion. Each value under energies includes the change that r²SCAN+rVV10 gave on a shifted 4×4 k-mesh. The periodic cell is neutral, with one guest, and the sheet free-standing, with no substrate, metal film or field. Energies are static, with no zero-point or thermal terms, and with collinear spin and no spin–orbit coupling.", "search": "The learned potential PET-MAD-S 1.6 proposed the structures: it dropped the atom on up to ten spots of each face (or of one, where they're alike) and put it at 16 random places in the sheet, all within 2.3 Å of the defect's middle, and relaxed 2 ways through, of which 1 had its minima relaxed in DFT. The minima and tops given here were then relaxed in r²SCAN+rVV10, with every atom free and the cell fixed, the tops by a climbing elastic band. The atom was also dropped into the widest channel in r²SCAN+rVV10 itself. The path is the lowest over all those hops, which may be joined through copies by symmetry. Hops that looked far lower than the highest weren't climbed. No path was tried on which the atom stays behind in place of one of the sheet's, so a lower route may exist.", "lab_check": "The barriers are unchecked, as we found no measured one for a metal's passage through a known opening. Against related measurements, mostly on supported sheets or bulk crystals, r²SCAN+rVV10 missed two of our marks. Taking a top under the free atom's energy plus 0.3 eV as passable, it gave 4 of 5 reported outcomes (3 of them inferred with DFT's help), but not the only one that was blocked, Au at bilayer silica. For K on graphene it gave a binding 46% (0.46 eV) stronger, and a height just over 7% lower, than those on graphite, against marks of 25% and 7%. It met our marks on 6 bond lengths in graphene's holes (1.2% off on average; 4 are EXAFS fits of N-doped carbon powders) and on adatoms' sites and magnetism (5 of 6 right, but not Co's site).", "known_errors": "The search can miss a lower path or minimum. A second one, with other random starts and twice the effort, moved 5 of 58 random cases' barriers by over 0.1 eV: one down by 0.4 eV (53%), and four up by 8 to 14%. Another learned potential led DFT to a barrier over 0.1 eV lower in 2 of 27 (by 4 to 5%), and to such a deeper minimum in 1 of 28 (by 7% of its binding). Cells about twice as large moved 10 barriers by 0.05 eV on average (1.5% of their mean, but 45% of the smallest), and their binding energies by up to 7%, though the cases that depend most on the k-mesh weren't among them. In 4 cases VASP, on the same structures, differed by up to 0.02 eV in the barrier (at most 8%) and up to 0.13 eV in the binding energy (29% of that one).", "definitions": "A minimum counts if the guest has pulled none of the sheet's atoms from its place and lies within 3.1 Å of the defect's axis, or else only where no other was found. A landing is the lowest such one that an atom dropped from that side relaxed into, which can lie within the sheet, or at which the proposed paths stopped at over 0.5 Å from the middle on that side, if the way from there has the same top. A barrier is the path's top over that landing, so it leaves out the energy to get away again afterwards. The binding energy is the free atom's and the empty sheet's, less that of the deepest minimum that counts, which needn't lie on the path. A height is over the sheet's middle plane, as that lies about the atom. The solid metal is α-Ga.", "empty_sheet": {"cell": "C66F6", "unstrained_lattice_constant_A": 2.455, "faces_are_alike": true, "widest_straight_channel_radius_to_the_nuclei_A": 1.74, "buckling_A": 0.48, "cell_moment_muB": {"r²SCAN+rVV10": 0.0, "HSE06+rVV10": 0.0, "rev-vdW-DF2": 0.0, "RPBE": 0.0}, "work_function_of_the_upper_face_eV": 4.32, "about": "This is the lowest form that was found from starts near the plain cut. One whose atoms have hopped to other sites could be lower.", "largest_move_as_the_opening_relaxed_A": 0.26}, "free_atom_moment_muB": {"r²SCAN+rVV10": 1.0, "HSE06+rVV10": 1.0, "rev-vdW-DF2": 1.0, "RPBE": 1.0}, "outcome": "A trap lies on the path, out of which the atom has to climb about 2.4 eV in r²SCAN+rVV10, more than the barrier from above.", "energies": {"barrier_from_above_eV": {"r²SCAN+rVV10": 0.43, "HSE06+rVV10": 0.56, "rev-vdW-DF2": 0.42, "RPBE": 0.41}, "binding_energy_eV": {"r²SCAN+rVV10": 0.93, "HSE06+rVV10": 0.86, "rev-vdW-DF2": 0.9, "RPBE": 0.36}, "top_over_the_free_atom_eV": {"r²SCAN+rVV10": -0.5, "HSE06+rVV10": -0.3, "rev-vdW-DF2": -0.48, "RPBE": 0.06}, "deepest_minimum_over_the_solid_metal_eV": {"r²SCAN+rVV10": 2.1}, "top_over_the_solid_metal_eV": {"r²SCAN+rVV10": 2.54}, "deepest_minimum_over_an_adatom_on_the_perfect_sheet_eV": {"r²SCAN+rVV10": 0.05, "HSE06+rVV10": 0.14, "rev-vdW-DF2": 0.12, "RPBE": 0.13}, "top_over_an_adatom_on_the_perfect_sheet_eV": {"r²SCAN+rVV10": 0.49, "HSE06+rVV10": 0.7, "rev-vdW-DF2": 0.54, "RPBE": 0.54}}, "agreement": {"barrier_from_above": "The 4 functionals span 0.15 eV (35% of r²SCAN+rVV10's value), and agree on the sign.", "binding_energy": "The 4 functionals span 0.57 eV (61% of r²SCAN+rVV10's value), and agree on the sign.", "top_over_the_free_atom": "The 4 functionals span 0.56 eV (112% of r²SCAN+rVV10's value), and differ in sign."}, "landing_from_above": {"height_A": 2.15, "nearest_neighbours_A": {"C": [2.26]}, "guest_hirshfeld_moment_muB": 0.1, "guest_bader_charge_e": 0.67, "largest_move_of_a_sheet_atom_A": 0.39, "cell_moment_muB": {"r²SCAN+rVV10": 1.0, "HSE06+rVV10": 1.0, "rev-vdW-DF2": 0.94, "RPBE": 0.98}, "work_function_of_the_upper_face_eV": 3.81}, "top_of_the_path": {"height_A": 2.24, "nearest_neighbours_A": {"F": [2.05]}, "guest_hirshfeld_moment_muB": 0.04, "guest_bader_charge_e": 0.75, "largest_move_of_a_sheet_atom_A": 0.32, "cell_moment_muB": {"r²SCAN+rVV10": 1.0, "HSE06+rVV10": 1.0, "rev-vdW-DF2": 1.0, "RPBE": 1.0}, "work_function_of_the_upper_face_eV": 3.73, "energy_of_bending_the_sheet_alone_eV": 1.13}, "lower_minimum_with_an_atom_of_the_sheet_out_of_its_place": {"under_the_deepest_that_counts_eV": 2.0, "height_A": -0.01, "from_the_axis_A": 1.2, "nearest_neighbours_A": {"F": [1.81, 1.81], "C": [1.95, 1.96]}, "sheet_bonds_opened": ["C–F from 1.33 to 2.79 Å", "C–F from 1.33 to 2.81 Å"]}, "path": {"about": "From above to below, in r²SCAN+rVV10, without the finer mesh. Energies count from the landing from above, and the images' include the smearing's entropy.", "steps": [{"minimum_eV": 0.0, "height_A": 2.15, "nearest_neighbours_A": {"C": [2.26]}}, {"hop": "climbed", "top_eV": 0.43, "images_height_A": [2.15, 2.24, 2.72, 2.43, 1.52, 1.26, 0.72, 0.22, -0.01], "images_eV": [0.0, 0.43, -0.61, -0.69, -1.04, -0.9, -1.29, -1.93, -2.01], "images_cell_moment_muB": [1.0, 1.0, 1.0, 1.0, 1.0, 1.0, 1.0, 0.0, 0.0], "its_dips_relaxed": [{"minimum_eV": -1.08, "height_A": 1.43, "nearest_neighbours_A": {"F": [1.78], "C": [2.02]}}]}, {"minimum_eV": -2.0, "height_A": -0.01, "nearest_neighbours_A": {"F": [1.81, 1.81], "C": [1.95, 1.96]}}, {"hop": "climbed", "top_eV": 0.43, "images_height_A": [-0.01, -0.7, -1.4, -1.14, -1.49, -1.81, -2.64, -2.24, -2.15], "images_eV": [-2.01, -1.29, -1.04, -0.85, -1.05, -0.86, -0.63, 0.43, -0.01], "images_cell_moment_muB": [0.0, 1.0, 1.0, 1.0, 1.0, 1.0, 1.0, 1.0, 1.0], "its_dips_relaxed": [{"minimum_eV": -1.08, "height_A": -1.43, "nearest_neighbours_A": {"F": [1.78], "C": [2.02]}}]}, {"minimum_eV": 0.0, "height_A": -2.15, "nearest_neighbours_A": {"C": [2.26]}}], "crosses_this_far_from_the_axis_A": 1.2}, "structures": {"about": "Cartesian positions in Å, from r²SCAN+rVV10, of the guest and of 24 of the sheet's atoms about its way.", "cell": [[14.728, 0.0, 0.0], [-7.364, 12.755, 0.0], [0.0, 0.0, 14.0]], "empty": ["C -1.23 3.56 0.01", "C 0.00 2.94 0.24", "C -1.23 4.97 -0.11", "C 2.54 -1.47 0.24", "C 2.54 1.47 -0.24", "C 3.69 0.72 -0.01", "C 1.23 3.56 0.01", "C 2.47 2.84 -0.01", "C -4.92 1.42 0.11", "C -3.69 0.72 -0.01", "C -2.47 -2.84 0.01", "C -1.23 -3.56 -0.01", "C -3.69 -0.72 0.01", "C -2.54 -1.47 0.24", "C -2.54 1.47 -0.24", "C -3.69 3.55 0.11", "C -2.47 2.84 -0.01", "C 0.00 -2.94 -0.24", "F -1.50 -0.87 0.82", "F -1.50 0.87 -0.82", "F 0.00 1.74 0.82", "F 1.50 0.87 -0.82", "F 1.50 -0.87 0.82", "F 0.00 -1.74 -0.82"], "landing_from_above": ["Ga -1.84 1.09 2.29", "C -1.23 3.57 0.13", "C 0.02 2.97 0.28", "C -1.23 4.98 -0.06", "C 2.55 -1.47 0.22", "C 2.54 1.47 -0.28", "C 3.69 0.72 -0.06", "C 1.23 3.56 -0.02", "C 2.47 2.84 -0.06", "C -4.92 1.41 0.18", "C -3.71 0.70 0.17", "C -2.47 -2.85 0.02", "C -1.23 -3.56 -0.02", "C -3.71 -0.72 0.15", "C -2.56 -1.50 0.32", "C -2.47 1.42 0.15", "C -3.68 3.55 0.17", "C -2.46 2.86 0.16", "C -0.01 -2.93 -0.24", "F -1.48 -0.94 0.94", "F -1.53 0.87 -0.71", "F 0.08 1.75 0.91", "F 1.48 0.87 -0.82", "F 1.52 -0.87 0.83", "F -0.02 -1.71 -0.79"], "top_of_the_path": ["Ga -1.70 1.43 2.19", "C -1.23 3.56 -0.16", "C 0.00 2.91 -0.08", "C -1.23 4.97 -0.17", "C 2.55 -1.47 0.32", "C 2.54 1.46 -0.24", "C 3.69 0.72 0.02", "C 1.24 3.55 -0.13", "C 2.47 2.84 -0.10", "C -4.92 1.42 0.08", "C -3.70 0.71 -0.02", "C -2.47 -2.84 0.05", "C -1.22 -3.55 0.04", "C -3.70 -0.72 0.02", "C -2.56 -1.47 0.26", "C -2.54 1.45 -0.27", "C -3.69 3.55 0.03", "C -2.47 2.85 -0.15", "C 0.00 -2.93 -0.17", "F -1.51 -0.86 0.86", "F -1.49 0.83 -0.84", "F -0.03 1.80 1.07", "F 1.47 0.83 -0.73", "F 1.52 -0.88 0.93", "F 0.01 -1.72 -0.73"]}, "run_times": ["relaxation with r²SCAN+rVV10 in our DFT code (2 atoms): 4 s on 8 vCPUs (AMD EPYC).", "starting structures, relaxed by the learned potential PET-MAD-S 1.6 (72 atoms): 56 s on 4 vCPUs (AMD EPYC).", "r²SCAN+rVV10 relaxations in our DFT code, with searches for lower electronic states, 18 runs (72 to 73 atoms): 156 to 964 s each on 16 vCPUs (AMD EPYC, AMD EPYC 9755, Intel Xeon).", "a search for resting places and paths, by the learned potential PET-MAD-S 1.6 (73 atoms): 907 s on 8 vCPUs (Intel Xeon).", "r²SCAN+rVV10 climbing elastic band in our DFT code, with a search for lower electronic states at its top, 2 runs (73 atoms): 3,963 to 7,415 s each on 16 vCPUs (Intel Xeon).", "single points in our DFT code, with searches for lower electronic states, by r²SCAN+rVV10, rev-vdW-DF2, RPBE, 4 runs (1 to 73 atoms): 241 to 937 s each on 16 vCPUs (AMD EPYC, Intel Xeon).", "HSE06+rVV10 single point in our DFT code, started from r²SCAN+rVV10's, with searches for lower electronic states, 3 runs (72 to 73 atoms): 27 to 46 s each on one H100.", "single points in our DFT code, with searches for lower electronic states, by r²SCAN+rVV10 (72 atoms): 328 s on 16 vCPUs (Intel Xeon).", "HSE06+rVV10 single point in our DFT code, started from r²SCAN+rVV10's, with searches for lower electronic states (1 atoms): 26 s on one H200.", "r²SCAN+rVV10 relaxation of the solid metal in our DFT code (4 atoms): 20 s on 8 vCPUs (AMD EPYC)."]}